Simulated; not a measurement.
{"formula": "Zr6AlTe2", "space_group": "P-62m", "property": "plasma frequency and Fermi velocity", "method": {"name": "r²SCAN", "program": "The DFT code and BoltzTraP2 26.3.1", "known_error": "In our tests on 28 metals, its plasma frequencies missed the measured ones by 13% in the median and were mostly too high, most of all in the magnets Fe and FeSn, at 1.7 and 2.6 times the measured."}, "notes": ["BoltzTraP2 interpolated the bands from 561 irreducible k-points. The sums over the Fermi surface are at 300 K, without spin–orbit coupling. The plasma frequency is Drude's, unscreened. All electrons are taken to have one mean free path λ, which isn't calculated. Correlations that make electrons heavier are left out."], "structure": {"cell": {"a": 7.597, "c": 3.984}, "sites": [["Zr", "3f", 0.4066, 0, 0], ["Zr", "3g", 0.7559, 0, 0.5], ["Al", "1a", 0, 0, 0], ["Te", "2d", "1/3", "2/3", 0.5]], "relaxed_in": "r²SCAN", "starting_structure": "a calculated one from the Alexandria database"}, "values": {"plasma_frequency_eV": 1.96, "rms_fermi_velocity_1e5_m_per_s": 2.09, "resistivity_times_mean_free_path_1e-16_ohm_m2": 29.5, "lowest_plasma_frequency_eV": 1.73, "highest_plasma_frequency_eV": 2.07, "resistivity_times_mean_free_path_along_best_axis_1e-16_ohm_m2": 26.9, "resistivity_times_mean_free_path_along_worst_axis_1e-16_ohm_m2": 36.4}, "ground_state": {"method": "r²SCAN", "program": "dft", "energy_above_hull_meV_per_atom": 5, "magnetic_order": "none"}, "notes_on_the_results": {"notes": ["The plasma frequency is 2.07 eV in the ab plane and 1.73 along c, with a root mean square of 1.96. On their own k-mesh, these sums have 0.74 states per eV and atom at the Fermi level.", "The resistivity times λ is 26.9 × 10⁻¹⁶ Ω m² in the ab plane and 36.4 along c, with a harmonic mean of 29.5."]}, "run_times": {"this_property": ["r²SCAN single point with band energies (9 atoms, 270 k-points, bands at 49 k-points): 27 s on 4 vCPUs (AMD EPYC).", "r²SCAN single point with band energies, 6 runs (9 atoms, 270 k-points): from 13 s (bands at 108 k-points) to 31 s (bands at 561 k-points) on 16 vCPUs (AMD EPYC), summing to 2.1 min.", "BoltzTraP2, band interpolation and Boltzmann transport, 4 runs (9 atoms, 6 bands): from 2 s (228 irreducible k-points) to 5 s (561 irreducible k-points) on 4 vCPUs (AMD EPYC), summing to 13 s.", "Together these used 37 vCPU-minutes."]}}